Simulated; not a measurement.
{"formula": "NaCuTiO3", "space_group": "Pnma", "property": "electric field gradients and quadrupole couplings", "method": {"name": "r²SCAN", "program": "dft", "known_error": "In our tests on 74 crystals, 83 quadrupole couplings of various elements lay typically 10% from the measured ones, and within 25% four times in five, though small ones can be far off."}, "notes": ["The gradients are for atoms at rest. Vzz is the tensor's principal value of largest size. A coupling is the size of eQVzz/h, for the isotope's tabulated quadrupole moment Q (Stone, IAEA, INDC(NDS)-0833, 2021). A site's number counts its element's sites in the structure's order.", "The remaining notes are on the crystal's structure and ground state.", "r²SCAN binds monovalent Cu in oxides too weakly against divalent Cu and the metal, by about 0.1 eV for each Cu atom in our test against measurement. So it makes Cu₂O unstable against CuO and Cu, though the real one is stable.", "r²SCAN puts Cu's and Ag's filled d levels too high, so such a compound's gap is typically 0.8 to 1.5 eV too narrow, and can close."], "caution": "Some of these results are doubtful; see the notes after them.", "structure": {"cell": {"a": 12.069, "b": 2.967, "c": 8.224}, "sites": [["Na", "4c", 0.2146, 0.25, 0.1223], ["Cu", "4c", 0.0887, 0.25, 0.4736], ["Ti", "4c", 0.0392, 0.25, 0.8312], ["O", "4c", 0.0529, 0.25, 0.259], ["O", "4c", 0.1465, 0.25, 0.6788], ["O", "4c", 0.4075, 0.25, 0.4682]], "relaxed_in": "r²SCAN", "starting_structure": "a calculated one from the Open Quantum Materials Database"}, "values": {"sites": {"Na": {"Vzz_1e21_V_per_m2": -1.92, "asymmetry": 0.45, "isotope": "23Na", "quadrupole_coupling_size_MHz": 4.82, "highest_NQR_line_MHz": 2.49}, "Cu": {"Vzz_1e21_V_per_m2": -8.12, "asymmetry": 0.07, "Vzz_axis": "towards a neighbouring O", "isotope": "63Cu", "quadrupole_coupling_size_MHz": 43.2, "highest_NQR_line_MHz": 21.6}, "Ti": {"Vzz_1e21_V_per_m2": -2.56, "asymmetry": 0.8, "isotope": "49Ti", "quadrupole_coupling_size_MHz": 15.3, "highest_NQR_line_MHz": 3.06}, "O1": {"Vzz_1e21_V_per_m2": -4.19, "asymmetry": 0.98, "isotope": "17O", "quadrupole_coupling_size_MHz": 2.6, "highest_NQR_line_MHz": 0.689}, "O2": {"Vzz_1e21_V_per_m2": 5.24, "asymmetry": 0.47, "isotope": "17O", "quadrupole_coupling_size_MHz": 3.24, "highest_NQR_line_MHz": 0.935}, "O3": {"Vzz_1e21_V_per_m2": -0.97, "asymmetry": 0.38, "isotope": "17O", "quadrupole_coupling_size_MHz": 0.599, "highest_NQR_line_MHz": 0.175}}}, "ground_state": {"method": "r²SCAN", "program": "dft", "energy_above_hull_meV_per_atom": 47, "magnetic_order": "none"}, "notes_on_the_results": {"notes": ["Among the atoms of Cu, Vzz lies along 2 different directions.", "By Löwdin's projections, Cu's d orbitals hold 9.64 electrons, and dxy + dx²−y² − (dxz + dyz)/2 − dz² is +0.30, with z along the axis of Vzz. These counts move charge from anions to cations, so they compare only between sites with like neighbours, and to about 0.03 electron. A positive imbalance makes Vzz more positive, but uneven p orbitals, which aren't counted, often outweigh it.", "Where the asymmetry is near 1, Vzz's sign and axis say little."]}, "run_times": {"this_property": ["r²SCAN single point with electric field gradients (24 atoms, 162 k-points): 6 s on 16 vCPUs (AMD EPYC).", "r²SCAN single point (24 atoms, 162 k-points): 22 s on 16 vCPUs (Intel Xeon).", "Together these used 7.5 vCPU-minutes."]}}